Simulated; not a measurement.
{"formula": "RbBe2PH2", "space_group": "Cmcm", "property": "lattice thermal conductivity", "of": {"temperature_K": 300}, "method": {"name": "the phonons' Boltzmann equation with three-phonon, four-phonon and isotope scattering, and wave-like tunnelling between branches, on forces from r²SCAN", "program": "The DFT code, phono3py 4.13 and FourPhonon 1.3, with our own scripts for the force constants", "known_error": "In our test of r²SCAN near 300 K on 44 crystals that are bonded in three dimensions, it lay typically 13% above single crystals' measured values and 50% above polycrystals', and one in ten was off by a factor of 2. None of those was a metal or a magnet, or held hydrogen."}, "notes": ["The crystal is taken as perfectly ordered, and any mixing of its elements on one kind of site, as in a solid solution, would usually lower the conductivity, and greatly if their masses differ widely.", "The conductivity is a mean over directions, for the perfect lattice as it is at 0 K, whether or not that survives to this temperature.", "The force constants were fitted to the forces in 118 randomly displaced supercells, with Born charges found by perturbation theory with r²SCAN.", "The strongest bonds set the cubic forces' share, which says little of a loosely held atom.", "The carriers' medians are weighted by the heat that each mode carries, and that of the free path needn't be the product of the other two. These medians follow whichever modes still carry the heat, so more scattering can raise them.", "The carriers' speed along a direction is only its part that way, and the figures that name no direction are of the mean.", "Branches are counted from the lowest at each wavevector.", "The phonons' mesh has 770 wavevectors, and a listed mode's share of the heat is that of all its equivalent wavevectors together. The modes nearest Γ also stand for the longer waves that the mesh misses, so their shares, and those of the lowest frequencies, depend on the mesh.", "Tunnelling between branches is in the conductivity, and is left out of the shares of the heat and of the medians.", "Hydrogen's zero-point motion is large, and its effect on the force constants is left out. In our test, r²SCAN gave LiH 1.5 times its measured conductivity, and NaH 3 times a pressed pellet's.", "Wavevectors q are in the reciprocal axes of the conventional cell.", "The remaining notes are on the crystal's structure and ground state.", "The gap in r²SCAN is typically 20 to 30% too narrow, by our tests."], "structure": {"cell": {"a": 7.124, "b": 12.525, "c": 4.364}, "sites": [["Rb", "4c", 0, 0.1759, 0.25], ["Be", "8e", 0.3395, 0, 0], ["P", "4c", 0, 0.6181, 0.25], ["H", "8g", 0.214, 0.9551, 0.25]], "relaxed_in": "r²SCAN", "starting_structure": "a calculated one from the Alexandria database"}, "values": {"conductivity_W_per_m_K": 5.1, "conductivity_by_axis_W_per_m_K": {"a": 1.8, "b": 1.9, "c": 12}, "isotopically_pure_conductivity_W_per_m_K": 5.1, "conductivity_in_100_nm_grains_W_per_m_K": 4.1, "conductivity_by_axis_within_one_100_nm_grain_W_per_m_K": {"a": 1.1, "b": 1.1, "c": 10}, "frequency_below_which_heat_is_carried_in_100_nm_grains_cm-1": {"50%": 158, "90%": 556}, "percent_of_heat_by_the_lowest_three_branches_in_100_nm_grains": 28, "lattice_thermal_diffusivity_mm2_per_s": 3.4, "isochoric_heat_capacity_MJ_per_m3_K": 1.5, "heat_carriers": {"median_free_path_nm": 15, "median_speed_km_per_s": 3.5, "median_lifetime_ps": 3.6, "percent_of_heat_capacity_that_carries_half_the_heat": 4.1}, "heat_carriers_along_the_best_direction": {"median_speed_km_per_s": 3.9, "median_lifetime_ps": 2.5, "percent_of_heat_capacity_that_carries_half_the_heat": 4.0}, "heat_carriers_along_the_worst_direction": {"median_speed_km_per_s": 2.0, "median_lifetime_ps": 22, "percent_of_heat_capacity_that_carries_half_the_heat": 0.2}, "frequency_below_which_heat_is_carried_cm-1": {"50%": 148, "90%": 499}, "percent_of_heat_by_frequency_cm-1": {"0 to 100": 42, "100 to 200": 18, "200 to 300": 2, "300 to 400": 16, "400 to 500": 13, "500 to 600": 4, "600 to 700": 4, "over 700": 2}, "percent_of_heat_by_branch": {"1": 12, "2": 12, "3": 13, "4": 1, "5": 1, "6": 2, "7 to 36": 59}, "modes_that_carry_the_most_heat": [{"branch": 3, "at": "q = (0, 1/5, 0)", "equivalent_wavevectors": 2, "frequency_cm-1": 23, "speed_km_per_s": 4.2, "lifetime_ps": 78, "percent_of_heat": 2.5}, {"branch": 3, "at": "q = (1/7, 1/5, 0)", "equivalent_wavevectors": 4, "frequency_cm-1": 35, "speed_km_per_s": 4.0, "lifetime_ps": 30, "percent_of_heat": 1.8}, {"branch": 2, "at": "q = (1/7, 1/5, 1/11)", "equivalent_wavevectors": 8, "frequency_cm-1": 34, "speed_km_per_s": 2.8, "lifetime_ps": 29, "percent_of_heat": 1.5}, {"branch": 3, "at": "q = (0, 0, 1/11)", "equivalent_wavevectors": 2, "frequency_cm-1": 41, "speed_km_per_s": 4.2, "lifetime_ps": 34, "percent_of_heat": 1.5}, {"branch": 3, "at": "q = (1/7, 0, 0)", "equivalent_wavevectors": 2, "frequency_cm-1": 27, "speed_km_per_s": 3.9, "lifetime_ps": 34, "percent_of_heat": 1.2}, {"branch": 3, "at": "q = (1/7, 0, 1/11)", "equivalent_wavevectors": 4, "frequency_cm-1": 43, "speed_km_per_s": 3.9, "lifetime_ps": 18, "percent_of_heat": 1.1}, {"branch": 2, "at": "q = (1/7, 0, 1/11)", "equivalent_wavevectors": 4, "frequency_cm-1": 29, "speed_km_per_s": 3.2, "lifetime_ps": 24, "percent_of_heat": 1.0}, {"branch": 3, "at": "q = (1/7, 1/5, 1/11)", "equivalent_wavevectors": 8, "frequency_cm-1": 46, "speed_km_per_s": 3.5, "lifetime_ps": 11, "percent_of_heat": 0.9}], "heat_capacity_weighted_anharmonic_linewidth_percent_of_frequency": 2.4, "cubic_forces_at_classical_thermal_displacements_percent_of_harmonic": 20, "four_phonon_percent_of_heat_carrying_phonons_scattering": 11, "tunnelling_percent_of_conductivity": 3}, "ground_state": {"method": "r²SCAN", "program": "dft", "energy_above_hull_meV_per_atom": 0, "magnetic_order": "none"}, "notes_on_the_results": {"notes": ["The conductivity would be 15% higher without four-phonon scattering, and 9% lower in the relaxation-time approximation.", "Our own correction for the longest sound waves, which phono3py's mesh samples poorly, gives 7% of the conductivity.", "The grains' walls are taken to scatter every phonon. The conductivity in grains includes 0.13 W/(m K) of tunnelling, which was calculated again with the walls' scattering added to the modes' widths. The values by axis within one grain include tunnelling.", "By the fitted force constants, the lowest optical mode at Γ is 62 cm⁻¹, moving the atoms mostly along c, with 100% of its kinetic energy on Rb; and the lowest mode of the waves that double the cell, at q = (1/2, 1/2, 0), is 37 cm⁻¹, moving the atoms mostly along c, with 64% of its kinetic energy on Rb, 21% on P and 13% on Be. Under 40 cm⁻¹ the fit can be off by tens of cm⁻¹, and can hide a weak instability. A mode can be low because its atoms are heavy, so these shares needn't show which atom is held most loosely.", "A separate calculation of its harmonic spectrum, by frozen waves, found no imaginary mode at its own wavevectors."]}, "run_times": {"this_property": ["Drawing of randomly displaced supercells: 2 s on 4 vCPUs (AMD EPYC).", "r²SCAN single point, 98 runs: from 4 s (60 atoms, 8 k-points) to 17 s (60 atoms, 2×2×2 k-mesh) on 16 vCPUs, summing to 13 min.", "r²SCAN single point, 24 runs (36 atoms): from 7 s (2×2×2 k-mesh) to 20 s (12 k-points) on 4 vCPUs (Intel Xeon), summing to 5.2 min.", "r²SCAN DFPT permittivity and Born charges with their ground state (12 atoms, 80 k-points, further k-points of its own for the field's response): 8 s on 16 vCPUs (Intel Xeon).", "phono3py and FourPhonon, phonon Boltzmann transport with three-phonon scattering and randomly sampled four-phonon processes, after a fit of force constants to given forces (12 atoms, 770 three-phonon q-points): 3.4 min on 16 vCPUs (AMD EPYC).", "Together these used 4.8 vCPU-hours."]}}